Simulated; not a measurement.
{"formula": "Na3Li3In2F12", "space_group": "Ia-3d", "property": "effective masses", "method": {"name": "r²SCAN without spin–orbit coupling or phonons, as the bare bands' conductivity masses, averaged over each edge's carriers at 300 K", "program": "The DFT code and BoltzTraP2 26.3.1", "known_error": "We have no test on bands as narrow as its holes', whose masses depend strongly on the functional, and whose real carriers often hop as small polarons, while in our tests the electrons' masses of 12 semiconductors were 8% off HSE06's."}, "notes": ["The distance to the next band is the least at one k-point, among the states within 0.1 eV of the edge.", "The remaining notes are on the crystal's structure and ground state.", "The gap of a halide in r²SCAN is typically 25 to 35% too narrow, by our tests."], "values": {"electron_mass_mₑ": 0.67, "electron_density_of_states_mass_mₑ": 0.66, "effective_density_of_conduction_states_at_300_K_per_cm3": 1.4e+19, "conduction_bottom_at": "Γ", "distance_to_the_next_conduction_band_eV": 1.2, "hole_mass_mₑ": 11, "hole_density_of_states_mass_mₑ": 15, "effective_density_of_valence_states_at_300_K_per_cm3": 1.4e+21, "valence_top_at": "Γ", "distance_to_the_next_valence_band_eV": 0.0}, "structure": {"cell": {"a": 12.599}, "sites": [["Na", "24c", 0.125, 0, 0.25], ["Li", "24d", 0.375, 0, 0.25], ["In", "16a", 0, 0, 0], ["F", "96h", 0.0305, 0.055, 0.6524]], "relaxed_in": "r²SCAN", "starting_structure": "a measured one from the Crystallography Open Database"}, "ground_state": {"method": "r²SCAN", "program": "dft", "energy_above_hull_meV_per_atom": 0, "magnetic_order": "none"}, "notes_on_the_results": {"notes": ["Three bands meet at the valence top, to within 5 meV."]}, "run_times": {"this_property": ["r²SCAN single point with band energies, 8 runs (80 atoms, 3×3×3 k-mesh): from 12 s (bands at 8 k-points) to 3.9 min (bands at 160 k-points) on 16 vCPUs, summing to 12 min.", "BoltzTraP2, band interpolation and Boltzmann transport (80 atoms, 45 bands, 92 irreducible k-points): 6 s on 4 vCPUs (AMD EPYC).", "Together these used 3.3 vCPU-hours."]}}